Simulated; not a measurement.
{"formula": "RbNaZn2Sb2", "space_group": "P-3m1", "property": "effective masses", "method": {"name": "r²SCAN+rVV10 without spin–orbit coupling or phonons, as the bare bands' conductivity masses, averaged over each edge's carriers at 300 K", "program": "The DFT code and BoltzTraP2 26.3.1", "known_error": "In our tests against HSE06 with spin–orbit coupling, r²SCAN's mean masses were 8% off for the electrons of 12 semiconductors and 13% off for the holes of nine, which were mostly too light."}, "notes": ["A carrier's mass is the harmonic mean over directions.", "The distance to the next band is the least at one k-point, among the states within 0.1 eV of the edge.", "Spin–orbit coupling on its heavy atoms can change the masses markedly.", "Spin–orbit coupling splits a degenerate valence top, and can make the holes' density-of-states mass lighter.", "Coordinates of k are in the reciprocal axes of the conventional cell.", "The remaining notes are on the crystal's structure and ground state.", "Without spin–orbit coupling, a narrow gap in r²SCAN+rVV10 of a compound of Sb, Te, Hg or Tl can be too wide as well as too narrow.", "With spin–orbit coupling a gap in r²SCAN+rVV10 is usually too narrow, so it needn't be nearer the real one than the gap without."], "values": {"electron_mass_mₑ": 0.094, "electron_masses_by_direction_mₑ": {"in the ab plane": 0.063, "along c": 19}, "electron_density_of_states_mass_mₑ": 0.35, "effective_density_of_conduction_states_at_300_K_per_cm3": 5.2e+18, "conduction_bottom_at": "near k = (0, 0, 0.2)", "distance_to_the_next_conduction_band_eV": 0.11, "hole_mass_mₑ": 0.36, "hole_masses_by_direction_mₑ": {"in the ab plane": 0.24, "along c": 4.4}, "hole_density_of_states_mass_mₑ": 0.9, "effective_density_of_valence_states_at_300_K_per_cm3": 2.2e+19, "valence_top_at": "Γ", "distance_to_the_next_valence_band_eV": 0.0}, "structure": {"cell": {"a": 4.496, "c": 9.842}, "sites": [["Rb", "1a", 0, 0, 0], ["Na", "1b", 0, 0, 0.5], ["Zn", "2d", "1/3", "2/3", 0.2972], ["Sb", "2d", "1/3", "2/3", 0.7224]], "relaxed_in": "r²SCAN+rVV10", "starting_structure": "a calculated one from the Alexandria database"}, "ground_state": {"method": "r²SCAN+rVV10", "program": "dft", "energy_above_hull_meV_per_atom": 3, "magnetic_order": "none"}, "notes_on_the_results": {"notes": ["Two bands meet at the valence top, to within 5 meV."]}, "run_times": {"this_property": ["r²SCAN+rVV10 single point with band energies, 4 runs (6 atoms, 75 k-points): from 5 s (bands at 1 k-point) to 11 s (bands at 86 k-points) on 4 vCPUs (Intel Xeon), summing to 33 s.", "r²SCAN+rVV10 single point with band energies, 3 runs (6 atoms, 75 k-points): from 4 s (bands at 171 k-points) to 7 s (bands at 320 k-points) on 16 vCPUs (AMD EPYC), summing to 17 s.", "BoltzTraP2, band interpolation and Boltzmann transport (6 atoms, 6 bands, 405 irreducible k-points): 35 s on 4 vCPUs (AMD EPYC).", "Together these used 9.1 vCPU-minutes."]}}